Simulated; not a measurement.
{"formula": "MgMn5FeO12", "space_group": "P1", "property": "relaxed structure and formation energy", "method": {"name": "r²SCAN+U+rVV10 (U = 1.7 eV on Mn and 2.5 eV on Fe)", "program": "dft", "known_error": "On oxides and halides with a U in our tests, it missed measured formation enthalpies by 0.03 eV per atom and volumes by 2% on average. Its competing phases and elements may have used any of our builds. Put on one zero, their energies agreed within 0.13 meV per atom in nine of ten, but about one magnetic run in fifty ended in another state."}, "notes": ["A learned potential took the relaxation's first steps, and DFT finished it. No distortion of lower symmetry was looked for, except any that an order of spins or orbitals brings, so the crystal may be unstable against one.", "The hull is built from a list of measured and predicted phases of these elements, in the same method. Most of those were relaxed by a learned potential and then loosely by DFT, which in a few left the potential's cell as it was.", "The energies of the metals with a U, and of O₂, F₂ and Cl₂, each have a shift that is fitted to measured formation enthalpies.", "A label such as Mn1 counts that element's sites, in the structure's order.", "The formation energy is relative to hcp Mg, Mn's fitted energy, Fe's fitted energy and O₂'s fitted energy.", "In our tests on oxides, the gap in r²SCAN with a U missed measured ones by 0.5 eV on average, and was about as often too wide as too narrow.", "r²SCAN+U+rVV10 can choose the wrong magnetic order, or give one to a crystal that really has none."], "caution": "Some of these results are doubtful; see the notes after them.", "structure": {"cell": {"a": 4.99, "b": 4.988, "c": 9.454, "alpha": 84.33, "beta": 80.45, "gamma": 61.06}, "sites": [["Mg", "1a", -0.0117, -0.0001, 0.0056], ["Mn", "1a", 0.0915, 0.6535, 0.7458], ["Mn", "1a", 0.422, 0.9842, 0.7458], ["Mn", "1a", 0.5783, 0.6551, 0.2669], ["Mn", "1a", 0.7592, 0.3207, 0.7333], ["Mn", "1a", 0.906, -0.0128, 0.2875], ["Fe", "1a", 0.2446, 0.321, 0.2707], ["O", "1a", 0.057, 0.3028, 0.8514], ["O", "1a", 0.1641, 0.9481, 0.6379], ["O", "1a", 0.2226, 0.6575, 0.3738], ["O", "1a", 0.2608, 0.9796, 0.1618], ["O", "1a", 0.3451, 0.69, 0.8645], ["O", "1a", 0.438, 0.3277, 0.6466], ["O", "1a", 0.5531, 0.9668, 0.3741], ["O", "1a", 0.6423, 0.3074, 0.1612], ["O", "1a", 0.7369, 0.9837, 0.8513], ["O", "1a", 0.7815, 0.6709, 0.6467], ["O", "1a", 0.8611, 0.3294, 0.3753], ["O", "1a", 0.9282, 0.6897, 0.1618]], "relaxed_in": "r²SCAN+U+rVV10 (U = 1.7 eV on Mn and 2.5 eV on Fe)", "before_relaxation": {"source": "a calculated one from the Materials Project", "space_group": "P1", "cell": {"a": 5.088, "b": 5.094, "c": 10.041, "alpha": 85.98, "beta": 82.53, "gamma": 61.01}, "sites": [["Mg", "1a", 0, 0, 0], ["Mn", "1a", 0.0838, 0.6487, 0.752], ["Mn", "1a", 0.4153, 0.9799, 0.7517], ["Mn", "1a", 0.6019, 0.668, 0.2484], ["Mn", "1a", 0.7505, 0.3157, 0.7422], ["Mn", "1a", 0.9302, 0.0009, 0.2688], ["Fe", "1a", 0.2683, 0.3341, 0.2517], ["O", "1a", 0.0566, 0.2995, 0.8528], ["O", "1a", 0.1492, 0.9421, 0.6491], ["O", "1a", 0.2534, 0.6699, 0.3504], ["O", "1a", 0.2761, 0.9931, 0.1495], ["O", "1a", 0.3437, 0.69, 0.8645], ["O", "1a", 0.4278, 0.32, 0.6577], ["O", "1a", 0.5789, 0.9847, 0.3511], ["O", "1a", 0.6579, 0.3154, 0.1487], ["O", "1a", 0.7369, 0.9811, 0.8527], ["O", "1a", 0.7694, 0.661, 0.6579], ["O", "1a", 0.893, 0.346, 0.3512], ["O", "1a", 0.9495, 0.6983, 0.1493]]}}, "values": {"formation_energy_eV_per_atom": -1.894, "energy_above_hull_meV_per_atom": 103, "band_gap_eV": 1.05, "density_g_per_cm3": 4.47, "volume_Å3_per_atom": 10.69, "magnetic_order": "ferrimagnetic", "kind_of_order_is_decided_in_this_method": false, "net_moment_μB_per_formula_unit": 11.0, "dimensions_of_bonding": 2, "is_polar": true, "nearest_neighbours_Å": {"Mn–O": 1.85, "Fe–O": 1.97, "Mg–O": 2.07}, "neighbours": {"Mg": "6 O at 2.07 to 2.13 Å [MgO₆ octahedron, angles 78 to 104°]", "Mn1, Mn2, Mn3 and Mn5": "6 O at 1.85 to 1.99 Å [MnO₆ octahedron, angles 80 to 103°]", "Mn4": "6 O at 1.90 to 2.26 Å [MnO₆ octahedron, uneven bonds, angles 80 to 104°]", "Fe": "6 O at 1.97 to 2.07 Å [FeO₆ octahedron, angles 81 to 99°]", "O1 and O9": "3 Mn at 1.94 to 1.99 Å and 1 Mg at 2.10 to 2.11 Å", "O2": "3 Mn (2 at 1.85 and 1 at 2.11 Å, the nearest two 100° apart)", "O3, O7 and O11": "2 Mn at 1.86 to 1.90 Å and 1 Fe at 1.97 to 1.99 Å", "O4, O8 and O12": "2 Mn at 1.94 to 1.96 Å, 1 Fe at 2.04 to 2.07 Å and 1 Mg at 2.12 to 2.13 Å", "O5": "3 Mn (1 at 1.90, 1 at 1.91 and 1 at 2.26 Å) and 1 Mg at 2.07 Å", "O6 and O10": "3 Mn at 1.89 to 1.90 Å"}, "shortest_distances_of_other_pairs_Å": {"Mg–Mn": 2.63, "Mn–Mn": 2.84, "Mn–Fe": 2.86, "Mg–Fe": 3.78}, "lowest_mixture_of_other_formulas": [{"formula": "MnO2", "space_group": "P4_2/mnm", "share_of_atoms": 0.395, "formation_energy_eV_per_atom": -1.849, "structure_is_from": "the Materials Project"}, {"formula": "Mg2Mn3O8", "space_group": "R-3m", "share_of_atoms": 0.342, "formation_energy_eV_per_atom": -2.268, "structure_is_by_analogy": true}, {"formula": "Fe2O3", "space_group": "R-3c", "share_of_atoms": 0.132, "formation_energy_eV_per_atom": -1.715, "structure_is_from": "the Materials Project"}, {"formula": "Mn2O3", "space_group": "Pbca", "share_of_atoms": 0.132, "formation_energy_eV_per_atom": -2.019, "structure_is_from": "the Materials Project"}], "energy_above_that_mixture_meV_per_atom": 103}, "notes_on_the_results": {"notes": ["Through its 6 O, Mg shares a face with 1 Mn, edges with 3 Mn, and corners with 6 Mn and 3 Fe. Through their 6 O, Mn1, Mn2 and Mn4 each share edges with 1 Mg and 6 Mn, and a corner with 1 Mg. Through its 6 O, Mn3 shares edges with 3 Mn and 3 Fe, and corners with 3 Mg. Through its 6 O, Mn5 shares a face with 1 Mg, and edges with 3 Mn and 3 Fe. Through its 6 O, Fe shares edges with 6 Mn, and corners with 3 Mg.", "The strongest bonds, judged by their lengths, form layers, and the shortest contact between those is O–O at 2.91 Å.", "Another structure of this formula, one from the Materials Project in space group P1 too but with its atoms arranged differently, lies 11 meV per atom below the crystal. That structure has a formation energy of −1.905 eV per atom and 10.5 Å³ per atom, and is listed with 19 atoms in its primitive cell. On its own mesh of k-points, that structure's gap is 1.2 eV in r²SCAN+U+rVV10 (a full calculation may find another magnetic order, and a gap that differs by about 1 eV).", "The magnetic order is undecided, since the lowest states are too close to rank with confidence.", "The gap depends on the order: in r²SCAN+U+rVV10 and on the same k-points, another state, with opposed spins and no net moment, has a gap that is 0.07 eV wider.", "Occupations of the d shells' natural orbitals, out of 1 for each spin, with U = 2.5 eV on Fe and 1.7 eV on Mn: Mn1, majority 0.99 × 3, 0.51 × 2 and minority 0.33, 0.31, 0.12, 0.11 × 2; Mn2, majority 0.99 × 3, 0.51 × 2 and minority 0.33, 0.31, 0.12, 0.11 × 2; Mn3, majority 0.99 × 3, 0.51 × 2 and minority 0.32, 0.31, 0.12 × 2, 0.11; Mn4, majority 0.99 × 3, 0.98, 0.46 and minority 0.25, 0.16, 0.08, 0.07, 0.06. Other sites are left out.", "The electrons with a U may settle in several states, and this is the lowest that a search found in this cell.", "Whether the band gap is direct is left open, since the calculated cell is nearly 3 copies of a smaller one, whose bands it folds together."]}, "run_times": {"relaxation_and_ground_state": ["The learned potential PET-OMat, first guess at the structure, which DFT may not use (19 atoms): 11 s on 4 vCPUs (Intel Xeon).", "r²SCAN+U+rVV10 single point, 63 runs (spin-polarised): from 9 s (19 atoms, 60 k-points, light settings) to 40 s (19 atoms, 147 k-points, light settings) on 16 vCPUs, summing to 19 min.", "r²SCAN+U+rVV10 search for the lowest filling of the orbitals, 3 runs (19 atoms, 18 k-points, spin-polarised, light settings): 34 s to 4.6 min each on 4 vCPUs (AMD EPYC), summing to 7.5 min.", "r²SCAN+U+rVV10 relaxation, 10 runs (spin-polarised): from 17 s (19 atoms, 60 k-points, 2 steps) to 2.1 min (38 atoms, 112 k-points, 9 steps) on 16 vCPUs (AMD EPYC), summing to 11 min.", "r²SCAN+U+rVV10 single point with band energies, 3 runs (19 atoms, 224 k-points, spin-polarised): from 36 s (bands at 30 k-points) to 95 s (bands at 31 k-points) on 16 vCPUs, summing to 3.5 min.", "Together these used 9.3 vCPU-hours."]}}